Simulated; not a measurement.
{"formula": "Sc2RuGa3", "space_group": "P6_3/mmc", "property": "magnetic moments under pressure", "method": {"name": "r²SCAN, from cells of slightly less and more volume with the shape and atoms relaxed, at 0 K", "program": "dft", "known_error": "In our tests of r²SCAN on three strongly magnetic metals, the net moment's fall with pressure was within 12% of the measured one in two of them, but three times too small in YFe₂, and in 29 crystals whose d ln m/d ln V was 1 or more, another meta-GGA found no magnetic order in half, and typically differed by a factor of two in the rest."}, "caution": "The crystal's structure or ground state is in some doubt; see the notes after the results.", "structure": {"cell": {"a": 5.226, "c": 8.439}, "sites": [["Sc", "4f", "1/3", "2/3", 0.0529], ["Ru", "2a", 0, 0, 0], ["Ga", "6h", 0.8328, 0.6656, 0.25]], "relaxed_in": "r²SCAN", "starting_structure": "a calculated one from the Alexandria database"}, "values": {"log_moment_slope_with_log_volume": null, "hydrostatic_bulk_modulus_GPa": 118}, "ground_state": {"method": "r²SCAN", "program": "dft", "energy_above_hull_meV_per_atom": 0, "magnetic_order": "ferromagnetic", "kind_of_order_is_decided_in_this_method": false}, "notes_on_the_results": {"notes": ["With 2% less and more volume (steps of 0.02 in ln V), and the shape and atoms relaxed, in the same magnetic order, the pressure changes by +2.37 and −2.34 GPa, which is a bulk modulus of 118 GPa. Each 1% of volume changes a by 0.41% and c by 0.18%.", "The moments are lost when squeezed, so no slope is given. From the squeezed cell to the stretched one, the integral of the spin density's size is 0.000, 0.101 and 0.108 μB per atom.", "The remaining notes are on the crystal's structure and ground state.", "The magnetic order is undecided, since the lowest states are too close to rank with confidence. DFT often gives a metal weak moments that the real one lacks, so this one's may not be real."]}, "run_times": {"this_property": ["r²SCAN relaxation in a fixed cell, 9 runs (12 atoms, 600 k-points, spin-polarised): from 18 s (2 steps) to 49 s (3 steps) on 16 vCPUs, summing to 4.9 min."]}}